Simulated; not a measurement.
{"formula": "Ni3PdSi4", "space_group": "P2_1/m", "property": "thermal expansion", "method": {"name": "the quasi-harmonic approximation to first order (Grüneisen's relation), by finite displacements in r²SCAN", "program": "The DFT code for the forces and stresses, with our own scripts for the phonons and their sums", "known_error": "In our test of r²SCAN on 24 metals, mostly elements, the mean coefficient near 300 K was typically 10% from the measured one, and nine in ten were within 27%, while along an axis r²SCAN and PBEsol differed by up to 7 × 10⁻⁶/K in seven metals, and by 17 in a layered one."}, "notes": ["The phonons are frozen waves at 4 special wavevectors, in supercells of up to 32 atoms, with the crystal pulled and pushed by up to 0.8%.", "The modes and the stiffness are kept as at 0 K, so above 300 K a real crystal's coefficient usually rises further than these do.", "The full quasi-harmonic approximation, which lets the crystal soften as it swells and here, as a simplification, takes each frequency as a straight line in the strain, is no surer than the first order.", "The listed modes are at the volume of 0 K, and their Grüneisen parameters are for pressure from all sides. A single mode's is less sure than a group's, above all at a low frequency.", "In a metal the axes are much less sure than their mean.", "Left out are defects, melting and other changes of phase, and any anharmonicity beyond the modes' shift with strain.", "A mean coefficient is over the directions, and at one temperature unless a range is named. The bulk moduli are Reuss's bound. Those at 0 and 300 K are the static lattice's at those temperatures' volumes, so they have only the softening that comes from swelling. The modes are grouped by frequency, and their Grüneisen parameters are weighted by heat capacity. Those, the thermal pressures and any compliances are at the volume of 0 K with zero-point motion, and the mean coefficient is the thermal pressure over three times the modulus there.", "Wavevectors q are in the reciprocal axes of the conventional cell."], "values": {"mean_linear_expansion_at_300_K_1e-6_per_K": 9.8, "expansion_by_axis_at_300_K_1e-6_per_K": {"a": 16.0, "b": -7.1, "c": 20}, "principal_expansions_at_300_K_1e-6_per_K": [-7.1, 16.0, 20], "mean_linear_expansion_by_temperature_1e-6_per_K": {"100 K": 4.7, "200 K": 8.5, "300 K": 9.8, "400 K": 10.4, "500 K": 10.7, "700 K": 11.0, "1000 K": null, "1300 K": null}, "mean_linear_expansion_from_300_to_1000_K_1e-6_per_K": null, "fully_quasi_harmonic_expansion_at_300_K_1e-6_per_K": 10.3, "electrons_part_of_expansion_1e-6_per_K": 0.1, "mean_gruneisen_parameter_at_300_K": 1.73, "mean_frequency_by_third_of_the_modes_cm-1": {"lowest": 136, "middle": 239, "highest": 353}, "gruneisen_parameter_by_third_of_the_modes": {"lowest": 1.6, "middle": 1.8, "highest": 1.8}, "part_of_mean_expansion_by_third_of_the_modes_1e-6_per_K": {"lowest": 3.3, "middle": 3.4, "highest": 3.0}, "thermal_pressure_at_300_K_MPa_per_K": 5.0, "zero_point_swelling_percent_of_volume": 0.59, "volume_at_300_K_Å3_per_atom": 12.79, "density_at_300_K_g_per_cm3": 6.41, "static_bulk_modulus_GPa": 175, "bulk_modulus_at_0_K_GPa": 171, "bulk_modulus_at_300_K_GPa": 167, "heat_capacity_at_constant_pressure_at_300_K_J_per_K_mol_atoms": 22.6, "specific_heat_at_300_K_J_per_g_K": 0.458, "electrons_part_of_heat_capacity_J_per_K_mol_atoms": 0.2, "calculated_wavevectors": [{"at": "q = (0, 0, 1/2)", "percent_of_zone": 25.0, "modes_as_cm-1_and_gruneisen_parameter": [[51, 1.5], [56, 1.7], [61, 1.2], [64, 1.3], [84, 2.0], [88, 2.0], [115, 1.6], [141, 2.3], [146, 2.5], [146, 1.6], [147, 1.8], [160, 2.0], [162, 1.7], [163, 2.9], [169, 1.6], [176, 3.13], [192, 1.84], [197, 1.62], [208, 1.23], [213, 1.43], [216, 1.59], [221, 1.7], [234, 1.77], [238, 1.38], [254, 2.03], [255, 2.02], [286, 1.83], [286, 1.93], [286, 1.84], [288, 2.02], [300, 2.18], [300, 2.12], [304, 1.88], [305, 1.95], [309, 1.99], [318, 2.03], [326, 1.86], [326, 2.16], [327, 1.91], [327, 2.27], [345, 1.64], [347, 1.62], [371, 1.64], [373, 1.59], [385, 1.56], [385, 1.53], [404, 1.47], [415, 1.45]]}, {"at": "q = (1/2, 0, 1/2)", "percent_of_zone": 25.0, "modes_as_cm-1_and_gruneisen_parameter": [[106, 2.0], [109, 1.9], [110, 1.7], [112, 1.7], [117, 2.4], [124, 1.3], [125, 2.2], [126, 1.4], [141, 1.3], [144, 2.5], [149, 1.5], [153, 2.1], [158, 1.6], [161, 1.3], [165, 2.5], [165, 2.2], [183, 1.64], [185, 1.89], [202, 1.79], [205, 1.78], [208, 1.76], [210, 1.86], [219, 2.02], [231, 1.97], [252, 1.93], [253, 1.89], [278, 2.11], [285, 1.95], [285, 1.92], [287, 2.0], [290, 2.19], [298, 1.92], [302, 1.95], [305, 2.02], [306, 2.05], [320, 2.15], [321, 1.8], [326, 1.84], [327, 2.11], [328, 2.14], [342, 1.65], [342, 1.54], [371, 1.59], [377, 1.67], [384, 1.54], [391, 1.47], [394, 1.5], [402, 1.52]]}, {"at": "q = (0, 1/2, 1/2)", "percent_of_zone": 25.0, "modes_as_cm-1_and_gruneisen_parameter": [[95, 1.4], [95, 1.4], [117, 1.1], [117, 1.1], [128, 0.9], [128, 0.9], [141, 1.3], [141, 1.3], [156, 1.6], [156, 1.6], [169, 1.9], [169, 1.9], [176, 1.89], [176, 1.89], [181, 1.47], [181, 1.47], [196, 1.27], [196, 1.27], [205, 1.29], [205, 1.29], [207, 1.81], [207, 1.81], [225, 1.51], [225, 1.51], [238, 1.97], [238, 1.97], [272, 2.01], [272, 2.01], [276, 2.15], [276, 2.15], [288, 1.75], [288, 1.75], [328, 1.98], [328, 1.98], [335, 1.79], [335, 1.79], [355, 1.96], [355, 1.96], [359, 1.83], [359, 1.83], [370, 1.67], [370, 1.67], [371, 1.82], [371, 1.82], [380, 1.47], [380, 1.47], [385, 1.72], [385, 1.72]]}, {"at": "q = (1/2, 1/2, 1/2)", "percent_of_zone": 25.0, "modes_as_cm-1_and_gruneisen_parameter": [[106, 1.1], [106, 1.1], [110, 0.7], [110, 0.7], [129, 0.9], [129, 0.9], [136, 1.0], [136, 1.0], [148, 1.6], [148, 1.6], [163, 1.7], [163, 1.7], [166, 1.5], [166, 1.5], [175, 1.47], [175, 1.47], [180, 1.45], [180, 1.45], [200, 1.74], [200, 1.74], [203, 1.74], [203, 1.74], [209, 1.89], [209, 1.89], [222, 2.18], [222, 2.18], [265, 1.98], [265, 1.98], [271, 2.15], [271, 2.15], [278, 1.86], [278, 1.86], [333, 1.71], [333, 1.71], [343, 1.92], [343, 1.92], [347, 1.86], [347, 1.86], [363, 1.83], [363, 1.83], [366, 1.75], [366, 1.75], [369, 1.67], [369, 1.67], [376, 1.69], [376, 1.69], [378, 1.84], [378, 1.84]]}]}, "structure": {"cell": {"a": 5.247, "b": 3.362, "c": 11.474, "beta": 90.28}, "sites": [["Ni", "2e", 0.0026, 0.25, 0.3509], ["Ni", "2e", 0.5063, 0.25, 0.4103], ["Ni", "2e", 0.5079, 0.25, 0.9006], ["Pd", "2e", 0.0063, 0.25, 0.8412], ["Si", "2e", 0.1786, 0.25, 0.5395], ["Si", "2e", 0.2023, 0.25, 0.0392], ["Si", "2e", 0.6615, 0.25, 0.2203], ["Si", "2e", 0.6766, 0.25, 0.6979]], "relaxed_in": "r²SCAN", "starting_structure": "an ordered model of a disordered alloy, made by putting other elements into a structure from the Materials Project or the Crystallography Open Database and relaxing it with the learned potential PET-OMat"}, "ground_state": {"method": "r²SCAN", "program": "dft", "energy_above_hull_meV_per_atom": 32, "magnetic_order": "none"}, "notes_on_the_results": {"notes": ["As a check, a set that samples the zone more coarsely (2 special wavevectors, in supercells of up to 32 atoms) gives a mean coefficient of 9.8 × 10⁻⁶/K and a mean Grüneisen parameter of 1.74, both at 300 K. In one direction the two sets' coefficients differ by up to 1.3 × 10⁻⁶/K. Both sets were chosen by the learned potentials PET-OMAD and PET-MAD, which give 7.1 and 9.9 × 10⁻⁶/K for the mean coefficient at 300 K, on structures that the potentials relaxed and DFT didn't.", "By 1000 K its length in one direction has changed by over 1.7%, beyond which this first-order theory isn't trusted. At face value, and if the crystal stays solid, its mean coefficients in 10⁻⁶/K are 11.2 at 1000 K, 11.3 at 1300 K and an average of 10.8 from 300 to 1000 K, none of which is counted as a result.", "In the coarser set of wavevectors, the Grüneisen parameters of the groups of modes differ by up to 0.08, and their mean frequencies by up to 2%.", "No mode at these wavevectors has a negative Grüneisen parameter.", "In so low a symmetry the expansion's principal directions needn't be the cell's axes. That of the lowest coefficient lies at 90° to a, 0° to b and 90° to c, and that of the highest at 90° to a, 90° to b and 1° to c. At the rate that holds at 300 K, β changes by −0.01° for each 1000 K.", "In DFT the crystal has no imaginary mode at the wavevectors that were calculated for these numbers, near the volume that zero-point motion gives it. The electrons are smeared by 0.25 eV, which can hide an instability that comes from states near the Fermi level. The crystal is stable throughout the zone in the learned potentials PET-OMAD, PET-MAD and PET-OMat, on structures that the potentials relaxed and DFT didn't.", "A separate calculation of its harmonic spectrum, by frozen waves, found no imaginary mode at its own wavevectors."]}, "run_times": {"this_property": ["The learned potential PET-OMAD, relaxation, and quasi-harmonic phonons in supercells (16-atom unit cell): 1.9 min on 16 vCPUs (AMD EPYC).", "The learned potential PET-MAD, relaxation, and quasi-harmonic phonons in supercells (16-atom unit cell): 2.5 min on 16 vCPUs (AMD EPYC).", "The learned potential PET-OMat, relaxation, and quasi-harmonic phonons in supercells (16-atom unit cell): 97 s on 16 vCPUs (AMD EPYC).", "r²SCAN single point, 512 runs: from 7 s (16 atoms, 192 k-points) to 87 s (32 atoms, 90 k-points) on 16 vCPUs, summing to 5.0 h.", "Together these used 81 vCPU-hours."]}}